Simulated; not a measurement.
{"formula": "Na2CaNpO4", "space_group": "P2/m", "property": "effective masses", "method": {"name": "r²SCAN without spin–orbit coupling or phonons, as the bare bands' conductivity masses, averaged over each edge's carriers at 300 K", "program": "The DFT code and BoltzTraP2 26.3.1"}, "notes": ["A carrier's mass is the harmonic mean over directions.", "The distance to the next band is the least at one k-point, among the states within 0.1 eV of the edge.", "A density-of-states mass is that of one band with both spins which would hold as many carriers.", "The moments are held in their order, which a real crystal may have lost at 300 K. Another order, even of nearly the same energy, can halve or double a heavy mass.", "Values are capped at 50 mₑ. A heavier mass is only rough, and the interpolation's noise can make it far too light.", "In reality an actinide's 5f bands are much changed by spin–orbit coupling and by correlation, which are left out, so the figures for any edge that is made of them are only a rough guide.", "Coordinates of k are in the reciprocal axes of the conventional cell.", "The remaining notes are on the crystal's structure and ground state.", "A partly filled 5f shell has several states in r²SCAN, and a calculation can end in one that is up to 0.1 eV per atom above the lowest, with another gap and another ranking of the magnetic orders.", "The ground state's moments on neptunium are the spins alone, without the orbital moments that spin–orbit coupling brings. The real moments on neptunium, and their order, may be quite different, or they may vanish.", "r²SCAN puts the filled 5f levels of neptunium too high and the empty ones too low, so the real gap may be much wider than r²SCAN's, as it was by 1.5 to 2 eV in our tests of three dioxides.", "r²SCAN can choose the wrong magnetic order, or give one to a crystal that really has none."], "caution": "Some of these results are doubtful; see the notes after them.", "structure": {"cell": {"a": 5.814, "b": 3.48, "c": 5.921, "beta": 109.17}, "sites": [["Na", "1a", 0, 0, 0], ["Na", "1f", 0, 0.5, 0.5], ["Ca", "1e", 0.5, 0.5, 0], ["Np", "1g", 0.5, 0, 0.5], ["O", "2m", 0.2874, 0, 0.7434], ["O", "2n", 0.2807, 0.5, 0.2723]], "relaxed_in": "r²SCAN", "starting_structure": "a calculated one from the Alexandria database"}, "values": {"electron_mass_mₑ": 3.8, "electron_masses_by_direction_mₑ": {"along b": 2.5, "along c": 3.4, "normal to the bc plane": 10}, "electron_density_of_states_mass_mₑ": 2.4, "effective_density_of_conduction_states_at_300_K_per_cm3": 9.6e+19, "conduction_bottom_at": "zone-boundary point k = (0.5, 0, −0.5)", "distance_to_the_next_conduction_band_of_its_spin_eV": 0.51, "distance_to_the_conduction_bottom_of_the_other_spin_eV": 0.33, "hole_mass_mₑ": 6.5, "hole_masses_by_direction_mₑ": {"along b": 2.4, "along c": 27, "normal to the bc plane": "over 50"}, "hole_density_of_states_mass_mₑ": 7.0, "effective_density_of_valence_states_at_300_K_per_cm3": 4.7e+20, "valence_top_at": "zone-boundary point k = (0.5, 0, 0)", "distance_to_the_next_valence_band_of_its_spin_eV": 0.07, "distance_to_the_valence_top_of_the_other_spin_eV": 2.33}, "ground_state": {"method": "r²SCAN", "program": "dft", "energy_above_hull_meV_per_atom": 8, "magnetic_order": "ferromagnetic", "kind_of_order_is_decided_in_this_method": false}, "notes_on_the_results": {"notes": ["Holes, whose edge lies at the zone-boundary point k = (0.5, 0, 0): 2.36 mₑ along b, 27.4 along c and 450 normal to the bc plane, with a harmonic mean of 6.49. Their density-of-states mass, that of one band with both spins which would hold as many carriers as all their valleys do, is 7.01 mₑ. At the edge's own wavevector, the next band of its spin lies 0.19 eV lower. Among the states within 0.1 eV of the edge, that vertical distance falls to about 0.07 eV. The other spin's edge lies about 2.33 eV lower.", "The gap of these bands, 1.13 eV, is well under HSE06's, 3.07, so their edges may be other states than the real ones, or have other shapes.", "The remaining notes are on the crystal's structure and ground state.", "The magnetic order is undecided, since the states that were compared may fill their orbitals differently."], "on_the_method": {"known_error": "We have no test on magnets or on bands as narrow as its electrons' and holes', whose masses depend strongly on the functional, and whose real carriers often hop as small polarons."}}, "run_times": {"this_property": ["r²SCAN single point with band energies, 4 runs (8 atoms, 80 k-points, spin-polarised): from 23 s to 32 s (both of those: bands at 320 k-points) on 16 vCPUs (Intel Xeon), summing to 1.8 min.", "BoltzTraP2, band interpolation and Boltzmann transport (8 atoms, 6 bands, 390 irreducible k-points): 5 s on 4 vCPUs (AMD EPYC).", "Together these used 29 vCPU-minutes."]}}